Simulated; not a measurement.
{"material": "amorphous Zr₃₀Hf₂₅Si₂₅Mg₂₀ oxide", "family": "amorphous high-κ oxides", "design": {"base": "Zr", "second": "Si", "second_percent": 25, "third": "Mg", "third_percent": 20, "fourth": "Hf", "fourth_percent": 25, "nitrogen": 0}, "nominal_atomic_percent": {"Hf": 8.93, "Mg": 7.14, "O": 64.29, "Si": 8.93, "Zr": 10.71}, "method": "One cell of this glass, which learned potentials quenched from the melt and DFT then relaxed. One cell's values scatter about the glass's. Springs kept the hot anions from pairing. So fast a quench leaves more disorder than a real glass has, and the composition may really crystallise or unmix. VASP then calculated the cells in r²SCAN+rVV10 at one k-point, without spin. A cell counts as relaxed if no force is over 0.15 eV/Å. A learned potential proposes how the ions follow a strain or a field, and directions in which it slides are pinned. That can leave one cell's modulus a fifth too high. The moduli are Voigt's averages, an upper bound. Neighbours are counted within 1.32 times the cation's usual distance to its three nearest anions, and their means are over the cations. The mean bond length averages each kind of bond's median. The formation energy is from the elements' crystals and molecules, whose runs had their own cutoff and k-meshes, with no correction. The electrons' responses are plain r²SCAN's. The spectrum is of independent electrons on a finer mesh, with the empty bands raised by HSE06's shift. Tauc's line is fitted where α is 30,000 to 200,000 per cm, and no gap is given where it ends well below the cells' lowest transitions. The index is at 633 nm, from ε∞ in a finite field, with that spectrum's dispersion.", "check_against_measurements": {"summary": "Against measurements on dense films and bulk glasses of oxides and oxynitrides, this method's mean error, and its root-mean-square error in a change, were: density 1% low and 5% (45 cases); Young's modulus 18% low and 21% (29 cases); index 1% high and 3% (34 cases); dielectric constant κ 3% low and 37% (76 cases); Tauc gap 13% low and 23% (31 cases, and 1 with no value). Over amorphous materials of all sorts, they were 1% high and 2% for 50 bond lengths, and 1% high and 13% for 53 coordination numbers. No formation energy or thermal conductivity was compared.", "properties": {"density": {"bar": "met", "least_change_taken_as_resolved": "12%"}, "Young's modulus": {"bar": "missed, with an error in a change of 21% (23% among films), against a bar of 11% and 64% for predicting no change", "least_change_taken_as_resolved": "26%"}, "refractive index": {"bar": "missed, with an error in a change of 4.1% among films, against a bar of 3.5% and 19% for predicting no change", "least_change_taken_as_resolved": "7%"}, "dielectric constant κ": {"bar": "missed, with an error in a change of 37% (45% among films), against a bar of 15% and 90% for predicting no change", "least_change_taken_as_resolved": "57%"}, "Tauc gap": {"bar": "missed, with an error in a change of 23%, against a bar of 9% and 39% for predicting no change", "least_change_taken_as_resolved": "26%"}, "mean bond length": {"bar": "missed, with an error in a change of 2.7% among films, against a bar of 2% and 22% for predicting no change", "least_change_taken_as_resolved": "4%"}, "mean coordination number": {"bar": "missed, with an error in a change of 13% (15% among films), against a bar of 10% and 69% for predicting no change", "least_change_taken_as_resolved": "17%"}}}, "known_limit": "In the comparison with measurements, five of nine films with much La or Zr had a calculated κ of 1.6 to 1.8 times the measured one, though two of LaLuO₃ had a third too little. So a rise in κ that comes from adding either may not be real.", "atoms_in_the_cell": {"Hf": 9, "Mg": 7, "O": 65, "Si": 9, "Zr": 11}, "density_g_per_cm3": 5.32, "youngs_modulus_gpa": 117.208, "mean_coordination": 5.389, "mean_bond_length_angstrom": 2.001, "formation_energy_ev_per_atom": -3.38, "static_dielectric_constant": 13.096, "refractive_index": 1.901, "tauc_gap_ev": 5.604, "bulk_modulus_gpa": 94.366, "shear_modulus_gpa": 45.324, "electronic_dielectric_constant": 3.522, "hse06_gap_between_levels_at_gamma_ev": 5.515, "failures": [], "structure_from_the_learned_potential": {"cubic_cell_side_angstrom": 10.856, "positions_angstrom": {"Hf": [[2.581, 9.744, 6.2], [7.409, 3.911, 9.704], [1.39, 0.861, 9.08], [6.39, 4.738, 6.184], [9.398, 4.472, 3.339], [6.119, 8.556, 7.205], [10.788, 0.76, 3.211], [2.698, 2.078, 4.486], [6.868, 5.808, 1.847]], "Mg": [[9.829, 10.029, 6.475], [4.074, 10.62, 8.929], [1.323, 4.367, 5.617], [3.691, 0.449, 2.149], [1.995, 8.524, 3.049], [9.344, 4.657, 6.704], [5.319, 1.126, 5.761]], "O": [[9.384, 0.147, 4.746], [7.605, 4.563, 7.855], [8.054, 9.243, 2.706], [0.145, 3.54, 7.107], [6.823, 5.655, 10.659], [6.47, 6.891, 3.641], [2.044, 6.256, 5.724], [3.143, 9.382, 1.72], [4.633, 5.784, 5.784], [3.25, 0.71, 5.912], [6.437, 8.931, 9.286], [5.273, 2.874, 7.044], [8.02, 4.619, 5.14], [8.996, 7.804, 4.675], [10.604, 10.669, 9.97], [1.79, 6.979, 8.32], [3.098, 1.909, 8.521], [5.061, 3.466, 10.055], [9.346, 2.43, 3.702], [0.258, 9.696, 2.863], [9.456, 8.623, 0.556], [10.811, 4.181, 1.968], [3.542, 4.507, 8.348], [1.211, 8.683, 0.103], [6.962, 1.566, 4.585], [5.35, 6.811, 8.176], [2.301, 10.172, 8.13], [1.897, 1.123, 2.902], [4.575, 2.012, 1.359], [7.95, 1.956, 8.93], [2.587, 0.117, 10.608], [6.945, 2.42, 0.496], [9.145, 3.711, 10.567], [5.586, 10.265, 2.103], [6.328, 8.932, 5.016], [0.314, 2.289, 10.074], [4.501, 1.51, 3.819], [0.677, 9.04, 5.895], [9.019, 2.163, 6.269], [0.028, 5.82, 9.872], [10.416, 8.288, 8.95], [0.651, 1.887, 5.103], [3.984, 5.944, 10.47], [0.064, 0.776, 7.416], [8.824, 6.262, 2.323], [6.111, 7.784, 1.197], [7.998, 10.758, 10.523], [10.516, 5.094, 4.91], [2.809, 3.298, 6.239], [2.391, 3.91, 10.75], [8.024, 9.772, 7.299], [3.387, 9.374, 4.29], [7.096, 6.918, 6.264], [5.131, 4.708, 2.203], [7.565, 4.021, 2.514], [2.484, 4.021, 3.849], [5.506, 10.635, 7.383], [9.765, 1.053, 1.579], [5.423, 0.758, 9.923], [10.293, 6.366, 7.257], [3.863, 8.786, 10.096], [4.019, 8.437, 6.803], [5.452, 3.861, 4.525], [3.69, 7.1, 3.055], [0.544, 7.237, 3.406]], "Si": [[2.679, 9.394, 0.175], [7.371, 7.632, 4.816], [3.689, 4.448, 10.03], [5.436, 2.049, 0.016], [10.659, 2.098, 6.513], [0.208, 6.818, 8.624], [10.59, 9.089, 10.347], [3.718, 3.026, 7.524], [8.541, 1.558, 4.817]], "Zr": [[3.99, 5.294, 3.865], [9.751, 8.172, 2.561], [3.418, 6.528, 7.283], [5.372, 7.32, 10.131], [9.289, 1.547, 10.64], [0.191, 7.065, 5.372], [5.916, 2.806, 2.902], [0.373, 4.177, 0.076], [7.153, 9.58, 1.059], [7.148, 0.135, 8.661], [4.97, 8.652, 3.283]]}}, "structure_relaxed_by_dft": {"cubic_cell_side_angstrom": 10.833, "positions_angstrom": {"Hf": [[2.583, 9.725, 6.191], [7.394, 3.911, 9.68], [1.397, 0.862, 9.077], [6.373, 4.729, 6.166], [9.373, 4.462, 3.328], [6.109, 8.532, 7.187], [10.76, 0.766, 3.213], [2.692, 2.072, 4.47], [6.848, 5.798, 1.852]], "Mg": [[9.816, 10.0, 6.474], [4.068, 10.587, 8.91], [1.319, 4.348, 5.605], [3.665, 0.457, 2.125], [2.0, 8.499, 3.047], [9.32, 4.652, 6.68], [5.303, 1.096, 5.725]], "O": [[9.363, 0.137, 4.747], [7.598, 4.557, 7.836], [8.014, 9.218, 2.72], [0.149, 3.538, 7.107], [6.809, 5.655, 10.64], [6.454, 6.887, 3.63], [2.051, 6.235, 5.704], [3.158, 9.352, 1.723], [4.621, 5.777, 5.778], [3.242, 0.716, 5.914], [6.418, 8.919, 9.259], [5.274, 2.87, 7.02], [8.001, 4.609, 5.115], [8.986, 7.784, 4.667], [10.596, 10.652, 9.971], [1.774, 6.973, 8.292], [3.103, 1.9, 8.505], [5.072, 3.464, 10.028], [9.33, 2.419, 3.698], [0.255, 9.675, 2.863], [9.422, 8.613, 0.562], [10.8, 4.144, 1.971], [3.541, 4.495, 8.33], [1.206, 8.65, 0.118], [6.939, 1.561, 4.568], [5.361, 6.775, 8.151], [2.299, 10.145, 8.121], [1.887, 1.108, 2.891], [4.541, 2.018, 1.342], [7.912, 1.972, 8.915], [2.587, 0.108, 10.598], [6.927, 2.407, 0.524], [9.123, 3.703, 10.555], [5.577, 10.275, 2.078], [6.312, 8.932, 5.006], [0.312, 2.292, 10.046], [4.489, 1.503, 3.801], [0.68, 9.021, 5.88], [8.995, 2.161, 6.262], [0.016, 5.824, 9.861], [10.378, 8.282, 8.93], [0.652, 1.879, 5.102], [3.969, 5.944, 10.435], [0.062, 0.767, 7.416], [8.806, 6.246, 2.325], [6.095, 7.78, 1.204], [7.99, 10.735, 10.473], [10.488, 5.076, 4.908], [2.811, 3.296, 6.217], [2.394, 3.882, 10.726], [8.011, 9.751, 7.276], [3.391, 9.366, 4.29], [7.079, 6.906, 6.239], [5.113, 4.705, 2.186], [7.551, 4.012, 2.499], [2.466, 4.008, 3.838], [5.487, 10.609, 7.358], [9.715, 1.031, 1.583], [5.413, 0.749, 9.899], [10.252, 6.356, 7.237], [3.859, 8.754, 10.067], [4.017, 8.417, 6.802], [5.44, 3.871, 4.503], [3.683, 7.094, 3.058], [0.55, 7.215, 3.396]], "Si": [[2.682, 9.355, 0.178], [7.357, 7.635, 4.798], [3.688, 4.438, 10.011], [5.425, 2.039, 0.015], [10.636, 2.092, 6.516], [0.192, 6.81, 8.602], [10.566, 9.07, 10.333], [3.718, 3.016, 7.503], [8.517, 1.548, 4.811]], "Zr": [[3.965, 5.287, 3.868], [9.724, 8.16, 2.568], [3.418, 6.508, 7.284], [5.387, 7.295, 10.108], [9.27, 1.543, 10.621], [0.199, 7.046, 5.36], [5.899, 2.799, 2.872], [0.372, 4.167, 0.073], [7.146, 9.575, 1.048], [7.131, 0.144, 8.622], [4.967, 8.648, 3.254]]}}, "run_times": ["melt and quench on the learned potential PET-MAD-S 1.6 (with VASP's single points, to correct its pressure), 6 runs (98 to 103 atoms): 5,741 to 18,118 s each on 4 vCPUs (AMD EPYC).", "r²SCAN+rVV10 relaxation in VASP, 6 runs (98 to 103 atoms): 280 to 866 s each on 16 vCPUs (AMD EPYC, Intel Xeon).", "r²SCAN response to a field in VASP, 4 runs (98 to 101 atoms): 1,260 to 2,669 s each on 16 vCPUs (AMD EPYC, Intel Xeon).", "r²SCAN+rVV10 force constants in VASP, 4 runs (98 to 101 atoms): 422 to 864 s each on 16 vCPUs (AMD EPYC).", "r²SCAN+rVV10 elastic constants in VASP, 6 runs (98 to 103 atoms): 694 to 1,711 s each on 16 vCPUs (AMD EPYC).", "HSE06 levels in VASP, 4 runs (98 to 101 atoms): 180 to 291 s each on 16 vCPUs (AMD EPYC).", "r²SCAN optical spectrum in VASP, 4 runs (98 to 101 atoms): 577 to 1,504 s each on 16 vCPUs (AMD EPYC)."]}